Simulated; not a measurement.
{"what": "The passage of one Pd atom through monolayer h-BN with a single N vacancy.", "series": ["Metals through monolayer h-BN with a single N vacancy (the metal changes)", "Pd through openings in monolayer h-BN (the opening changes)"], "method": "Plane-wave PAW DFT in our DFT code, with a smooth cutoff about 510 eV, Gaussian smearing of 0.01 eV, a dipole correction and a search for lower electronic states at each minimum and top. Structures, and every value that names no other method, are from r²SCAN+rVV10 on Γ alone, at its own lattice constant. The values of HSE06+rVV10, rev-vdW-DF2, RPBE are single points at those structures, and not their own minima or saddles. HSE06's rVV10 has our DFT code's own fitted damping. RPBE has no dispersion. The periodic cell is neutral, with one guest, and the sheet free-standing, with no substrate, metal film or field. Energies are static, with no zero-point or thermal terms, and with collinear spin and no spin–orbit coupling.", "search": "The learned potential PET-MAD-S 1.6 proposed the structures: it dropped the atom on up to ten spots of each face (or of one, where they're alike) and put it at 16 random places in the sheet, all within 2.3 Å of the defect's middle, and relaxed 15 ways through, of which 1 had its minima relaxed in DFT. The minima and tops given here were then relaxed in r²SCAN+rVV10, with every atom free and the cell fixed, the tops by a climbing elastic band. The atom was also dropped into the widest channel in r²SCAN+rVV10 itself. The path is the lowest over all those hops, which may be joined through copies by symmetry. Hops that looked far lower than the highest weren't climbed. No path was tried on which the atom stays behind in place of one of the sheet's, so a lower route may exist.", "lab_check": "The barriers are unchecked, as we found no measured one for a metal's passage through a known opening. Against related measurements, mostly on supported sheets or bulk crystals, r²SCAN+rVV10 missed two of our marks. Taking a top under the free atom's energy plus 0.3 eV as passable, it gave 4 of 5 reported outcomes (3 of them inferred with DFT's help), but not the only one that was blocked, Au at bilayer silica. For K on graphene it gave a binding 46% (0.46 eV) stronger, and a height just over 7% lower, than those on graphite, against marks of 25% and 7%. It met our marks on 6 bond lengths in graphene's holes (1.2% off on average; 4 are EXAFS fits of N-doped carbon powders) and on adatoms' sites and magnetism (5 of 6 right, but not Co's site).", "known_errors": "The search can miss a lower path or minimum. A second one, with other random starts and twice the effort, moved 5 of 58 random cases' barriers by over 0.1 eV: one down by 0.4 eV (53%), and four up by 8 to 14%. Another learned potential led DFT to a barrier over 0.1 eV lower in 2 of 27 (by 4 to 5%), and to such a deeper minimum in 1 of 28 (by 7% of its binding). Cells about twice as large moved 10 barriers by 0.05 eV on average (1.5% of their mean, but 45% of the smallest), and their binding energies by up to 7%, though the cases that depend most on the k-mesh weren't among them. In 4 cases VASP, on the same structures, differed by up to 0.02 eV in the barrier (at most 8%) and up to 0.13 eV in the binding energy (29% of that one).", "definitions": "A minimum counts if the guest has pulled none of the sheet's atoms from its place and lies within 3.1 Å of the defect's axis, or else only where no other was found. A landing is the lowest such one that an atom dropped from that side relaxed into, which can lie within the sheet, or at which the proposed paths stopped at over 0.5 Å from the middle on that side, if the way from there has the same top. A barrier is the path's top over that landing, so it leaves out the energy to get away again afterwards. The binding energy is the free atom's and the empty sheet's, less that of the deepest minimum that counts, which needn't lie on the path. A height is over the sheet's middle plane, as that lies about the atom. The solid metal is fcc Pd.", "empty_sheet": {"cell": "B36N35", "unstrained_lattice_constant_A": 2.499, "faces_are_alike": false, "widest_straight_channel_radius_to_the_nuclei_A": 1.39, "buckling_A": 0.49, "cell_moment_muB": {"r²SCAN+rVV10": 1.0, "HSE06+rVV10": 1.0, "rev-vdW-DF2": 1.0, "RPBE": 1.0}, "highest_filled_and_lowest_empty_level_from_the_upper_vacuum_eV": {"r²SCAN+rVV10": [-3.67, -2.22], "HSE06+rVV10": [-3.92, -2.13]}, "about": "This is the lowest form that was found from starts near the plain cut. One whose atoms have hopped to other sites could be lower.", "largest_move_as_the_opening_relaxed_A": 0.35}, "free_atom_moment_muB": {"r²SCAN+rVV10": 0.0, "HSE06+rVV10": 0.0, "rev-vdW-DF2": 0.0, "RPBE": 0.0}, "energies": {"barrier_from_above_eV": {"r²SCAN+rVV10": 3.78, "HSE06+rVV10": 3.91, "rev-vdW-DF2": 3.83, "RPBE": 3.95}, "barrier_from_below_eV": {"r²SCAN+rVV10": 3.78, "HSE06+rVV10": 3.91, "rev-vdW-DF2": 3.83, "RPBE": 3.96}, "binding_energy_eV": {"r²SCAN+rVV10": 5.09, "HSE06+rVV10": 4.55, "rev-vdW-DF2": 4.69, "RPBE": 3.82}, "top_over_the_free_atom_eV": {"r²SCAN+rVV10": -1.31, "HSE06+rVV10": -0.65, "rev-vdW-DF2": -0.86, "RPBE": 0.14}, "deepest_minimum_over_the_solid_metal_eV": {"r²SCAN+rVV10": -0.65}, "top_over_the_solid_metal_eV": {"r²SCAN+rVV10": 3.13}, "deepest_minimum_over_an_adatom_on_the_perfect_sheet_eV": {"r²SCAN+rVV10": -3.8, "HSE06+rVV10": -3.56, "rev-vdW-DF2": -3.58, "RPBE": -3.34}, "top_over_an_adatom_on_the_perfect_sheet_eV": {"r²SCAN+rVV10": -0.01, "HSE06+rVV10": 0.34, "rev-vdW-DF2": 0.25, "RPBE": 0.62}}, "agreement": {"barrier_from_above": "The 4 functionals span 0.17 eV (4% of r²SCAN+rVV10's value), and agree on the sign.", "binding_energy": "The 4 functionals span 1.27 eV (25% of r²SCAN+rVV10's value), and agree on the sign.", "top_over_the_free_atom": "The 4 functionals span 1.45 eV (111% of r²SCAN+rVV10's value), and differ in sign."}, "rates": {"about": "log₁₀ of the passages a second of an atom at the upper landing, by Arrhenius's law with an assumed, and not calculated, attempt frequency of 10¹³ per second. It leaves out getting away on the far side, and the atom's leaving by easier ways.", "at_100_C": {"r²SCAN+rVV10": -38.1, "HSE06+rVV10": -39.8, "rev-vdW-DF2": -38.7, "RPBE": -40.3, "spread_in_decades": 2.3}, "at_400_C": {"r²SCAN+rVV10": -15.3, "HSE06+rVV10": -16.3, "rev-vdW-DF2": -15.7, "RPBE": -16.6, "spread_in_decades": 1.3}}, "landing_from_above": {"height_A": 1.52, "nearest_neighbours_A": {"B": [2.01, 2.01, 2.01]}, "guest_hirshfeld_moment_muB": 0.54, "guest_bader_charge_e": -0.81, "largest_move_of_a_sheet_atom_A": 0.79, "cell_moment_muB": {"r²SCAN+rVV10": 1.0, "HSE06+rVV10": 1.0, "rev-vdW-DF2": 1.0, "RPBE": 1.0}, "highest_filled_and_lowest_empty_level_from_the_upper_vacuum_eV": {"r²SCAN+rVV10": [-3.53, -2.42], "HSE06+rVV10": [-3.6, -2.27]}}, "landing_from_below": {"height_A": -1.53, "nearest_neighbours_A": {"B": [2.01, 2.01, 2.01]}, "guest_hirshfeld_moment_muB": 0.54, "guest_bader_charge_e": -0.81, "largest_move_of_a_sheet_atom_A": 0.62, "cell_moment_muB": {"r²SCAN+rVV10": 1.0, "HSE06+rVV10": 1.0, "rev-vdW-DF2": 1.0, "RPBE": 1.0}, "highest_filled_and_lowest_empty_level_from_the_upper_vacuum_eV": {"r²SCAN+rVV10": [-3.35, -2.24], "HSE06+rVV10": [-3.46, -2.12]}}, "top_of_the_path": {"height_A": -0.36, "nearest_neighbours_A": {"B": [1.88, 1.88, 1.91]}, "guest_hirshfeld_moment_muB": 0.1, "guest_bader_charge_e": -0.77, "largest_move_of_a_sheet_atom_A": 1.79, "cell_moment_muB": {"r²SCAN+rVV10": 1.0, "HSE06+rVV10": 1.0, "rev-vdW-DF2": 1.0, "RPBE": 1.0}, "highest_filled_and_lowest_empty_level_from_the_upper_vacuum_eV": {"r²SCAN+rVV10": [-4.11, -2.31], "HSE06+rVV10": [-4.48, -2.19]}, "energy_of_bending_the_sheet_alone_eV": 3.4}, "path": {"about": "From above to below, in r²SCAN+rVV10. Energies count from the landing from above, and the images' include the smearing's entropy.", "steps": [{"minimum_eV": 0.0, "height_A": 1.52, "nearest_neighbours_A": {"B": [2.01, 2.01, 2.01]}}, {"hop": "climbed", "top_eV": 3.78, "images_height_A": [1.52, 1.46, 1.05, -0.36, -1.46, -1.53], "images_eV": [0.0, 0.26, 1.67, 3.78, 0.33, 0.0], "images_cell_moment_muB": [1.0, 1.0, 1.0, 1.0, 1.0, 1.0]}, {"minimum_eV": 0.0, "height_A": -1.53, "nearest_neighbours_A": {"B": [2.01, 2.01, 2.01]}}], "crosses_this_far_from_the_axis_A": 0.3}, "structures": {"about": "Cartesian positions in Å, from r²SCAN+rVV10, of the guest and of 24 of the sheet's atoms about its way.", "cell": [[14.996, 0.0, 0.0], [-7.498, 12.987, 0.0], [0.0, 0.0, 14.0]], "empty": ["B -1.09 0.70 0.12", "B -2.47 2.87 -0.01", "N -1.21 2.15 -0.03", "B 1.24 -3.60 -0.13", "B 0.00 -1.43 -0.35", "N 1.23 -2.14 -0.17", "B 1.09 0.70 0.12", "N 2.39 0.00 0.14", "B 0.00 2.91 -0.05", "N 1.21 2.15 -0.03", "N 0.00 4.34 -0.08", "B 2.47 -1.44 0.01", "N 3.73 -2.16 0.04", "B 3.68 0.71 0.12", "B 2.47 2.87 -0.01", "N 3.72 2.15 0.07", "N -3.73 -2.16 0.03", "B -3.68 0.71 0.12", "N -2.39 0.00 0.14", "N -3.72 2.15 0.07", "B -1.24 -3.60 -0.13", "N 0.00 -4.33 -0.15", "B -2.47 -1.44 0.00", "N -1.23 -2.14 -0.17"], "landing_from_above": ["Pd 0.02 0.01 1.76", "B -1.30 0.76 0.44", "B -2.50 2.89 0.04", "N -1.25 2.17 0.17", "B 1.25 -3.61 0.04", "B 0.00 -1.51 0.43", "N 1.26 -2.17 0.17", "B 1.31 0.76 0.41", "N 2.51 0.00 0.15", "B 0.00 2.89 0.10", "N 1.25 2.17 0.15", "N 0.00 4.33 -0.03", "B 2.51 -1.45 0.10", "N 3.75 -2.16 -0.03", "B 3.75 0.72 0.02", "B 2.50 2.89 0.02", "N 3.75 2.16 0.00", "N -3.75 -2.16 0.03", "B -3.75 0.72 0.07", "N -2.51 0.00 0.20", "N -3.75 2.16 0.03", "B -1.25 -3.61 0.07", "N 0.00 -4.33 0.04", "B -2.51 -1.45 0.15", "N -1.26 -2.17 0.20"], "landing_from_below": ["Pd 0.00 0.00 -1.78", "B -1.31 0.76 -0.45", "B -2.50 2.89 -0.05", "N -1.25 2.17 -0.19", "B 1.25 -3.61 -0.05", "B 0.00 -1.51 -0.45", "N 1.26 -2.17 -0.19", "B 1.31 0.76 -0.45", "N 2.51 0.00 -0.20", "B 0.00 2.89 -0.14", "N 1.25 2.17 -0.19", "N 0.00 4.33 0.00", "B 2.51 -1.45 -0.14", "N 3.75 -2.16 0.00", "B 3.75 0.72 -0.05", "B 2.50 2.89 -0.05", "N 3.75 2.16 -0.03", "N -3.75 -2.16 -0.01", "B -3.75 0.72 -0.05", "N -2.51 0.00 -0.19", "N -3.75 2.16 -0.02", "B -1.25 -3.61 -0.05", "N 0.00 -4.33 -0.02", "B -2.51 -1.45 -0.14", "N -1.26 -2.17 -0.19"], "top_of_the_path": ["Pd 0.25 0.15 -0.87", "B -1.46 0.80 -0.47", "B -2.53 2.92 -0.13", "N -1.31 2.23 -0.44", "B 1.26 -3.66 -0.13", "B -0.04 -1.66 -0.47", "N 1.28 -2.25 -0.43", "B 1.82 1.05 -1.48", "N 2.65 0.01 -0.80", "B 0.01 2.92 -0.52", "N 1.34 2.29 -0.80", "N 0.00 4.33 -0.20", "B 2.53 -1.45 -0.52", "N 3.75 -2.17 -0.20", "B 3.81 0.72 -0.29", "B 2.53 2.94 -0.29", "N 3.77 2.17 -0.18", "N -3.76 -2.17 0.15", "B -3.81 0.73 0.05", "N -2.59 0.00 -0.14", "N -3.77 2.17 0.04", "B -1.27 -3.66 0.05", "N 0.00 -4.35 0.04", "B -2.53 -1.46 -0.05", "N -1.30 -2.24 -0.14"]}, "run_times": ["relaxation with r²SCAN+rVV10 in our DFT code (2 atoms): 4 s on 8 vCPUs (AMD EPYC).", "starting structures, relaxed by the learned potential PET-MAD-S 1.6 (71 atoms): 65 s on 4 vCPUs (AMD EPYC).", "r²SCAN+rVV10 relaxations in our DFT code, with searches for lower electronic states, 19 runs (71 to 72 atoms): 63 to 160 s each on 16 vCPUs (AMD EPYC).", "a search for resting places and paths, by the learned potential PET-MAD-S 1.6 (72 atoms): 742 s on 8 vCPUs (AMD EPYC).", "r²SCAN+rVV10 climbing elastic band in our DFT code, with a search for lower electronic states at its top (72 atoms): 656 s on 16 vCPUs (AMD EPYC).", "single points in our DFT code, with searches for lower electronic states, by r²SCAN+rVV10, rev-vdW-DF2, RPBE, 5 runs (1 to 72 atoms): 79 to 225 s each on 16 vCPUs (AMD EPYC).", "HSE06+rVV10 single point in our DFT code, started from r²SCAN+rVV10's, with searches for lower electronic states (72 atoms): 18 s on one H100.", "HSE06+rVV10 single point in our DFT code, started from r²SCAN+rVV10's, with searches for lower electronic states, 4 runs (1 to 72 atoms): 17 to 23 s each on one H200.", "single points in our DFT code, with searches for lower electronic states, by r²SCAN+rVV10 (71 atoms): 100 s on 16 vCPUs (AMD EPYC).", "r²SCAN+rVV10 relaxation of the solid metal in our DFT code (1 atoms): 19 s on 8 vCPUs (AMD EPYC)."]}